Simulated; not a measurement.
{"material": "amorphous Zr₀.₇Al₀.₃O₁.₈₅ on GaN", "family": "amorphous insulators on GaN and silicon carbide", "design": {"channel": "GaN", "host": "Zr", "guest": "Al", "share": 0.3, "nitrogen": 0}, "what": "one periodic stack of amorphous Zr₀.₇Al₀.₃O₁.₈₅ and GaN(0001), with two interfaces", "formula": "Al12Ga120Zr28H18N120O83", "method": "Quenched from the melt with the learned potential PET-MAD, and partly relaxed in r²SCAN with the channel's inner planes held. The barriers use this stack's line-up, HSE06 edges for the channel, and dielectric-dependent PBE0 edges for the vibrating glass. The channel is two mirrored halves, whose backs are capped with hydrogen and face each other across a gap.", "check_against_measurements": {"summary": "Barriers for holes were compared with 18 photoemission values from three groups, mostly of simple oxides on GaN. A change of insulator within one group's values was 0.63 eV off, against 1.03 eV for predicting no change, but among the metal oxides alone it was hardly better than predicting no change. Barriers for electrons failed the same check (1.6 eV off, no better than no change), and oxynitrides, the interface's own dipole and the other properties are unchecked.", "properties": {"barrier for holes": {"bar": "missed, with an error in a change of 0.63 eV, where 0.5 was allowed and predicting no change gives 1.03", "least_change_taken_as_resolved": "0.65 eV"}}, "failed": {"barrier for electrons": "an error in a change of 1.63 eV, against a bar of 0.50 and 1.60 for predicting no change"}}, "caveats": ["The hybrid's gaps of these glasses can miss those of real films by about 2 eV either way. Silica's is 9.9 eV against a measured 8.9 (Afanas'ev and Stesmans, 2000), and MgO's barriers on GaN are 2.3 eV for holes and 0.1 for electrons, against a measured 1.2 and 2.8 (Supardan and colleagues, 2019)."], "caution": "Some of these results are doubtful; see the notes after them.", "against_photoemission": "This very pair wasn't compared. In the check's ZrO₂ on GaN, the insulator's conduction edge over the channel's valence edge is 0.32 eV below one group's measured value, and the barrier for holes is 0.75 eV above one group's measured value. This design may miss by another amount.", "quench_ps": 13.8, "barriers_ev": {"electrons": 1.225, "holes": 1.652}, "r2scan_gap_at_one_k_point_ev": 2.359, "largest_force_left_ev_angstrom": 0.123, "structure_from_learned_potential": {"lattice_angstrom": [[9.567, 5.524, 0.0], [-9.567, 5.524, 0.0], [0.0, 0.0, 44.902]], "sites_fractional": [["Ga", 0.993, 0.4978, 0.6222], ["Ga", 0.1611, 0.8288, 0.6261], ["Ga", 0.0042, 0.0015, 0.6232], ["Ga", 0.1678, 0.339, 0.6241], ["Ga", 0.3301, 0.669, 0.6234], ["Ga", 0.3328, 0.1688, 0.6265], ["Ga", 0.4992, 0.5027, 0.6245], ["Ga", 0.6688, 0.8398, 0.6241], ["Ga", 0.4961, 0.996, 0.631], ["Ga", 0.6595, 0.3328, 0.6244], ["Ga", 0.8327, 0.6695, 0.6246], ["Ga", 0.8346, 0.1689, 0.6227], ["N", 0.1621, 0.6643, 0.6097], ["N", 0.3333, 1.0, 0.6135], ["N", 0.1698, 0.1718, 0.6108], ["N", 0.3347, 0.5047, 0.6099], ["N", 0.4988, 0.8373, 0.6115], ["N", 0.4949, 0.334, 0.6101], ["N", 0.6651, 0.6702, 0.611], ["N", 0.8372, 0.0026, 0.6091], ["N", 0.6605, 0.1631, 0.6129], ["N", 0.826, 0.4987, 0.6093], ["N", 1.0, 0.8334, 0.6099], ["N", 0.0005, 0.3349, 0.6089], ["Ga", 0.1661, 0.6666, 0.5667], ["Ga", 0.3341, 0.0001, 0.5688], ["Ga", 0.1677, 0.1676, 0.5673], ["Ga", 0.3337, 0.5007, 0.5668], ["Ga", 0.5002, 0.835, 0.5677], ["Ga", 0.4989, 0.3332, 0.5671], ["Ga", 0.6665, 0.6671, 0.5673], ["Ga", 0.8341, 0.0002, 0.5665], ["Ga", 0.6647, 0.1653, 0.5681], ["Ga", 0.832, 0.4997, 0.5666], ["Ga", 0.0003, 0.833, 0.567], ["Ga", 0.0005, 0.3335, 0.5663], ["N", 0.0, 0.5, 0.5528], ["N", 0.1667, 0.8333, 0.5528], ["N", 0.0, 0.0, 0.5528], ["N", 0.1667, 0.3333, 0.5528], ["N", 0.3333, 0.6667, 0.5528], ["N", 0.3333, 0.1667, 0.5528], ["N", 0.5, 0.5, 0.5528], ["N", 0.6667, 0.8333, 0.5528], ["N", 0.5, 0.0, 0.5528], ["N", 0.6667, 0.3333, 0.5528], ["N", 0.8333, 0.6667, 0.5528], ["N", 0.8333, 0.1667, 0.5528], ["Ga", 0.0, 0.5, 0.5092], ["Ga", 0.1667, 0.8333, 0.5092], ["Ga", 0.0, 0.0, 0.5092], ["Ga", 0.1667, 0.3333, 0.5092], ["Ga", 0.3333, 0.6667, 0.5092], ["Ga", 0.3333, 0.1667, 0.5092], ["Ga", 0.5, 0.5, 0.5092], ["Ga", 0.6667, 0.8333, 0.5092], ["Ga", 0.5, 0.0, 0.5092], ["Ga", 0.6667, 0.3333, 0.5092], ["Ga", 0.8333, 0.6667, 0.5092], ["Ga", 0.8333, 0.1667, 0.5092], ["N", 0.1667, 0.6667, 0.4949], ["N", 0.3333, 1.0, 0.4949], ["N", 0.1667, 0.1667, 0.4949], ["N", 0.3333, 0.5, 0.4949], ["N", 0.5, 0.8333, 0.4949], ["N", 0.5, 0.3333, 0.4949], ["N", 0.6667, 0.6667, 0.4949], ["N", 0.8333, 1.0, 0.4949], ["N", 0.6667, 0.1667, 0.4949], ["N", 0.8333, 0.5, 0.4949], ["N", 0.0, 0.8333, 0.4949], ["N", 1.0, 0.3333, 0.4949], ["Ga", 0.1667, 0.6667, 0.4513], ["Ga", 0.3333, 1.0, 0.4513], ["Ga", 0.1667, 0.1667, 0.4513], ["Ga", 0.3333, 0.5, 0.4513], ["Ga", 0.5, 0.8333, 0.4513], ["Ga", 0.5, 0.3333, 0.4513], ["Ga", 0.6667, 0.6667, 0.4513], ["Ga", 0.8333, 1.0, 0.4513], ["Ga", 0.6667, 0.1667, 0.4513], ["Ga", 0.8333, 0.5, 0.4513], ["Ga", 0.0, 0.8333, 0.4513], ["Ga", 1.0, 0.3333, 0.4513], ["N", 0.0, 0.5, 0.4371], ["N", 0.1667, 0.8333, 0.4371], ["N", 0.0, 0.0, 0.4371], ["N", 0.1667, 0.3333, 0.4371], ["N", 0.3333, 0.6667, 0.4371], ["N", 0.3333, 0.1667, 0.4371], ["N", 0.5, 0.5, 0.4371], ["N", 0.6667, 0.8333, 0.4371], ["N", 0.5, 0.0, 0.4371], ["N", 0.6667, 0.3333, 0.4371], ["N", 0.8333, 0.6667, 0.4371], ["N", 0.8333, 0.1667, 0.4371], ["Ga", 0.0, 0.5, 0.3935], ["Ga", 0.1667, 0.8333, 0.3935], ["Ga", 0.0, 0.0, 0.3935], ["Ga", 0.1667, 0.3333, 0.3935], ["Ga", 0.3333, 0.6667, 0.3935], ["Ga", 0.3333, 0.1667, 0.3935], ["Ga", 0.5, 0.5, 0.3935], ["Ga", 0.6667, 0.8333, 0.3935], ["Ga", 0.5, 0.0, 0.3935], ["Ga", 0.6667, 0.3333, 0.3935], ["Ga", 0.8333, 0.6667, 0.3935], ["Ga", 0.8333, 0.1667, 0.3935], ["N", 0.1667, 0.6667, 0.3792], ["N", 0.3333, 1.0, 0.3792], ["N", 0.1667, 0.1667, 0.3792], ["N", 0.3333, 0.5, 0.3792], ["N", 0.5, 0.8333, 0.3792], ["N", 0.5, 0.3333, 0.3792], ["N", 0.6667, 0.6667, 0.3792], ["N", 0.8333, 1.0, 0.3792], ["N", 0.6667, 0.1667, 0.3792], ["N", 0.8333, 0.5, 0.3792], ["N", 0.0, 0.8333, 0.3792], ["N", 1.0, 0.3333, 0.3792], ["H", 0.3333, 1.0, 0.3565], ["H", 0.1667, 0.1667, 0.3565], ["H", 0.3333, 0.5, 0.3565], ["H", 0.5, 0.8333, 0.3565], ["H", 0.6667, 0.6667, 0.3565], ["H", 0.6667, 0.1667, 0.3565], ["H", 0.8333, 0.5, 0.3565], ["H", 0.0, 0.8333, 0.3565], ["H", 1.0, 0.3333, 0.3565], ["Ga", 0.0019, 0.4997, 0.0022], ["Ga", 0.166, 0.8292, 0.0007], ["Ga", 0.9978, 0.9955, 0.9988], ["Ga", 0.166, 0.3318, 0.0011], ["Ga", 0.3347, 0.6673, 1.0], ["Ga", 0.3331, 0.1612, 0.9986], ["Ga", 0.4969, 0.4966, 0.9997], ["Ga", 0.669, 0.8371, 0.9992], ["Ga", 0.505, 0.0018, 0.9993], ["Ga", 0.6647, 0.3319, 0.0001], ["Ga", 0.8306, 0.6661, 0.0001], ["Ga", 0.8365, 0.1696, 0.0039], ["N", 0.1683, 0.6667, 0.0154], ["N", 0.3349, 0.9971, 0.0134], ["N", 0.1664, 0.1624, 0.0131], ["N", 0.3328, 0.4995, 0.0141], ["N", 0.5026, 0.835, 0.0137], ["N", 0.4954, 0.3291, 0.0144], ["N", 0.6624, 0.6663, 0.0139], ["N", 0.8358, 0.9999, 0.015], ["N", 0.6671, 0.1684, 0.0153], ["N", 0.8326, 0.4998, 0.0139], ["N", 0.9993, 0.8302, 0.0144], ["N", 0.0039, 0.3351, 0.0165], ["Ga", 0.1673, 0.667, 0.0582], ["Ga", 0.3339, 0.9999, 0.0573], ["Ga", 0.1667, 0.1656, 0.0571], ["Ga", 0.3336, 0.5002, 0.0576], ["Ga", 0.5008, 0.8339, 0.0573], ["Ga", 0.499, 0.3326, 0.0576], ["Ga", 0.6658, 0.6668, 0.0574], ["Ga", 0.8339, 0.9992, 0.058], ["Ga", 0.6661, 0.167, 0.0582], ["Ga", 0.833, 0.5, 0.0576], ["Ga", 0.9999, 0.8329, 0.0576], ["Ga", 0.0011, 0.3339, 0.059], ["N", 0.0, 0.5, 0.0721], ["N", 0.1667, 0.8333, 0.0721], ["N", 0.0, 0.0, 0.0721], ["N", 0.1667, 0.3333, 0.0721], ["N", 0.3333, 0.6667, 0.0721], ["N", 0.3333, 0.1667, 0.0721], ["N", 0.5, 0.5, 0.0721], ["N", 0.6667, 0.8333, 0.0721], ["N", 0.5, 0.0, 0.0721], ["N", 0.6667, 0.3333, 0.0721], ["N", 0.8333, 0.6667, 0.0721], ["N", 0.8333, 0.1667, 0.0721], ["Ga", 0.0, 0.5, 0.1157], ["Ga", 0.1667, 0.8333, 0.1157], ["Ga", 0.0, 0.0, 0.1157], ["Ga", 0.1667, 0.3333, 0.1157], ["Ga", 0.3333, 0.6667, 0.1157], ["Ga", 0.3333, 0.1667, 0.1157], ["Ga", 0.5, 0.5, 0.1157], ["Ga", 0.6667, 0.8333, 0.1157], ["Ga", 0.5, 0.0, 0.1157], ["Ga", 0.6667, 0.3333, 0.1157], ["Ga", 0.8333, 0.6667, 0.1157], ["Ga", 0.8333, 0.1667, 0.1157], ["N", 0.1667, 0.6667, 0.1299], ["N", 0.3333, 1.0, 0.1299], ["N", 0.1667, 0.1667, 0.1299], ["N", 0.3333, 0.5, 0.1299], ["N", 0.5, 0.8333, 0.1299], ["N", 0.5, 0.3333, 0.1299], ["N", 0.6667, 0.6667, 0.1299], ["N", 0.8333, 1.0, 0.1299], ["N", 0.6667, 0.1667, 0.1299], ["N", 0.8333, 0.5, 0.1299], ["N", 0.0, 0.8333, 0.1299], ["N", 1.0, 0.3333, 0.1299], ["Ga", 0.1667, 0.6667, 0.1735], ["Ga", 0.3333, 1.0, 0.1735], ["Ga", 0.1667, 0.1667, 0.1735], ["Ga", 0.3333, 0.5, 0.1735], ["Ga", 0.5, 0.8333, 0.1735], ["Ga", 0.5, 0.3333, 0.1735], ["Ga", 0.6667, 0.6667, 0.1735], ["Ga", 0.8333, 1.0, 0.1735], ["Ga", 0.6667, 0.1667, 0.1735], ["Ga", 0.8333, 0.5, 0.1735], ["Ga", 0.0, 0.8333, 0.1735], ["Ga", 1.0, 0.3333, 0.1735], ["N", 0.0, 0.5, 0.1878], ["N", 0.1667, 0.8333, 0.1878], ["N", 0.0, 0.0, 0.1878], ["N", 0.1667, 0.3333, 0.1878], ["N", 0.3333, 0.6667, 0.1878], ["N", 0.3333, 0.1667, 0.1878], ["N", 0.5, 0.5, 0.1878], ["N", 0.6667, 0.8333, 0.1878], ["N", 0.5, 0.0, 0.1878], ["N", 0.6667, 0.3333, 0.1878], ["N", 0.8333, 0.6667, 0.1878], ["N", 0.8333, 0.1667, 0.1878], ["Ga", 0.0, 0.5, 0.2314], ["Ga", 0.1667, 0.8333, 0.2314], ["Ga", 0.0, 0.0, 0.2314], ["Ga", 0.1667, 0.3333, 0.2314], ["Ga", 0.3333, 0.6667, 0.2314], ["Ga", 0.3333, 0.1667, 0.2314], ["Ga", 0.5, 0.5, 0.2314], ["Ga", 0.6667, 0.8333, 0.2314], ["Ga", 0.5, 0.0, 0.2314], ["Ga", 0.6667, 0.3333, 0.2314], ["Ga", 0.8333, 0.6667, 0.2314], ["Ga", 0.8333, 0.1667, 0.2314], ["N", 0.1667, 0.6667, 0.2456], ["N", 0.3333, 1.0, 0.2456], ["N", 0.1667, 0.1667, 0.2456], ["N", 0.3333, 0.5, 0.2456], ["N", 0.5, 0.8333, 0.2456], ["N", 0.5, 0.3333, 0.2456], ["N", 0.6667, 0.6667, 0.2456], ["N", 0.8333, 1.0, 0.2456], ["N", 0.6667, 0.1667, 0.2456], ["N", 0.8333, 0.5, 0.2456], ["N", 0.0, 0.8333, 0.2456], ["N", 1.0, 0.3333, 0.2456], ["H", 0.3333, 1.0, 0.2683], ["H", 0.1667, 0.1667, 0.2683], ["H", 0.3333, 0.5, 0.2683], ["H", 0.5, 0.8333, 0.2683], ["H", 0.6667, 0.6667, 0.2683], ["H", 0.6667, 0.1667, 0.2683], ["H", 0.8333, 0.5, 0.2683], ["H", 0.0, 0.8333, 0.2683], ["H", 1.0, 0.3333, 0.2683], ["O", 0.3623, 0.0996, 0.7252], ["O", 0.57, 0.401, 0.8252], ["O", 0.7337, 0.8983, 0.7683], ["O", 0.5373, 0.9658, 0.7292], ["O", 0.8304, 0.5095, 0.9072], ["O", 0.5226, 0.1415, 0.781], ["Al", 0.7801, 0.7826, 0.7851], ["O", 0.0737, 0.4662, 0.9108], ["O", 0.1018, 0.7535, 0.9012], ["O", 0.8603, 0.1961, 0.9638], ["Al", 0.9227, 0.6806, 0.8935], ["O", 0.1177, 0.2871, 0.8563], ["Zr", 0.0886, 0.9673, 0.8149], ["O", 0.7766, 0.9812, 0.713], ["O", 0.1562, 0.1316, 0.9105], ["Zr", 0.4548, 0.6927, 0.8225], ["Al", 0.8712, 0.0264, 0.6784], ["O", 0.3287, 0.6793, 0.6648], ["Al", 0.0123, 0.3376, 0.9442], ["Zr", 0.0027, 0.1174, 0.8837], ["Zr", 0.1372, 0.9467, 0.9295], ["O", 0.741, 0.4035, 0.7685], ["O", 0.2455, 0.1411, 0.8309], ["O", 0.9289, 0.3745, 0.801], ["O", 0.3275, 0.3328, 0.711], ["O", 0.3389, 0.1823, 0.6685], ["O", 0.1777, 0.3785, 0.6646], ["O", 0.5209, 0.7272, 0.708], ["O", 0.6198, 0.4393, 0.7141], ["Zr", 0.0489, 0.6027, 0.819], ["O", 0.3197, 0.9973, 0.9041], ["O", 0.0271, 0.4933, 0.9619], ["O", 0.8668, 0.1751, 0.6629], ["O", 0.49, 0.3204, 0.9117], ["O", 0.8079, 0.1725, 0.7594], ["O", 0.5678, 0.0088, 0.8999], ["Zr", 0.3127, 0.3185, 0.9322], ["O", 0.1133, 0.8042, 0.838], ["Al", 0.8108, 0.8191, 0.9388], ["Zr", 0.0032, 0.3413, 0.6906], ["O", 0.3202, 0.1327, 0.9561], ["O", 0.1524, 0.8002, 0.6655], ["O", 0.3301, 0.68, 0.9596], ["Al", 0.2039, 0.7047, 0.6865], ["O", 0.4763, 0.4884, 0.6659], ["Zr", 0.9367, 0.4271, 0.7543], ["O", 0.4341, 0.9699, 0.8436], ["O", 0.7941, 0.6654, 0.9597], ["O", 0.3924, 0.5173, 0.8483], ["Zr", 0.2495, 0.3505, 0.7567], ["Zr", 0.6948, 0.3064, 0.8096], ["O", 0.9714, 0.069, 0.7977], ["Al", 0.3656, 0.1259, 0.765], ["Zr", 0.2167, 0.5038, 0.8727], ["Zr", 0.521, 0.6977, 0.7531], ["O", 0.9492, 0.9536, 0.8541], ["O", 0.6771, 0.6819, 0.9112], ["Al", 0.7156, 0.5684, 0.832], ["O", 0.2637, 0.6646, 0.8354], ["Al", 0.7178, 0.5196, 0.7456], ["O", 0.8568, 0.1551, 0.8586], ["O", 0.6972, 0.7123, 0.8203], ["Zr", 0.9219, 0.0857, 0.7468], ["Zr", 0.8051, 0.4929, 0.6868], ["O", 0.7148, 0.2391, 0.9185], ["Zr", 0.3547, 0.3462, 0.8209], ["Zr", 0.6527, 0.4934, 0.9328], ["Zr", 0.7505, 0.8048, 0.8723], ["Zr", 0.6145, 0.0234, 0.7717], ["Zr", 0.2782, 0.8474, 0.8697], ["O", 0.7071, 0.1196, 0.8125], ["O", 0.4356, 0.5559, 0.7904], ["O", 0.4816, 0.8128, 0.7846], ["O", 0.699, 0.895, 0.6632], ["O", 0.8412, 0.5319, 0.8191], ["O", 0.8512, 0.3555, 0.7138], ["O", 0.8281, 0.6514, 0.6647], ["O", 0.677, 0.642, 0.7599], ["O", 0.0548, 0.3321, 0.7453], ["O", 0.8973, 0.6048, 0.7313], ["Al", 0.6036, 0.9055, 0.6954], ["O", 0.5437, 0.0348, 0.9587], ["O", 0.0773, 0.6237, 0.7744], ["O", 0.2957, 0.4354, 0.9037], ["O", 0.604, 0.8427, 0.8524], ["O", 0.638, 0.3397, 0.9601], ["O", 0.9495, 0.8109, 0.7838], ["O", 0.1803, 0.3438, 0.8007], ["O", 0.0148, 0.1611, 0.7037], ["O", 0.1466, 0.5412, 0.7043], ["O", 0.216, 0.967, 0.7785], ["O", 0.703, 0.2735, 0.8562], ["Zr", 0.0831, 0.8025, 0.7474], ["O", 0.8076, 0.6564, 0.8641], ["Zr", 0.5022, 0.1463, 0.9271], ["O", 0.1378, 0.1442, 0.7475], ["Zr", 0.1809, 0.6573, 0.9344], ["O", 0.6285, 0.3418, 0.6651], ["O", 0.9303, 0.2173, 0.9126], ["O", 0.7037, 0.8784, 0.9583], ["O", 0.0495, 0.9164, 0.7203], ["O", 0.0195, 0.4755, 0.8556], ["Zr", 0.1728, 0.1081, 0.701], ["Al", 0.4037, 0.9776, 0.7093], ["Al", 0.4799, 0.3466, 0.6864], ["O", 0.8015, 0.9584, 0.9038], ["O", 0.2492, 0.816, 0.7193], ["O", 0.9844, 0.9542, 0.9584], ["O", 0.3384, 0.5422, 0.7377], ["O", 0.3776, 0.285, 0.7778], ["O", 0.1583, 0.8132, 0.9589], ["Zr", 0.3452, 0.5328, 0.6915], ["O", 0.4777, 0.4687, 0.9585], ["O", 0.0132, 0.0092, 0.6643], ["Zr", 0.862, 0.3507, 0.8882], ["O", 0.3004, 0.7022, 0.8933], ["Zr", 0.7235, 0.0533, 0.9328], ["Zr", 0.6299, 0.0469, 0.8568], ["Zr", 0.9749, 0.2306, 0.819], ["O", 0.1557, 0.3228, 0.9593], ["O", 0.4933, 0.9737, 0.6748], ["O", 0.9372, 0.8344, 0.9096], ["O", 0.9497, 0.4637, 0.6622]]}, "structure_after_r2scan": {"lattice_angstrom": [[9.567, 5.524, 0.0], [-9.567, 5.524, 0.0], [0.0, 0.0, 44.902]], "sites_fractional": [["Ga", 0.9935, 0.4976, 0.6221], ["Ga", 0.1624, 0.8285, 0.6257], ["Ga", 0.0048, 0.0013, 0.6231], ["Ga", 0.1684, 0.339, 0.6239], ["Ga", 0.3314, 0.6688, 0.6232], ["Ga", 0.3331, 0.1681, 0.6263], ["Ga", 0.4999, 0.502, 0.6243], ["Ga", 0.6695, 0.8399, 0.624], ["Ga", 0.4969, 0.9961, 0.6306], ["Ga", 0.6603, 0.333, 0.6244], ["Ga", 0.8335, 0.6692, 0.6245], ["Ga", 0.8352, 0.1688, 0.6226], ["N", 0.1632, 0.6637, 0.6096], ["N", 0.3341, 0.9999, 0.6133], ["N", 0.1704, 0.1718, 0.6108], ["N", 0.3356, 0.5044, 0.6099], ["N", 0.4998, 0.8375, 0.6114], ["N", 0.4956, 0.3336, 0.6101], ["N", 0.6658, 0.6702, 0.6111], ["N", 0.8378, 0.0027, 0.6091], ["N", 0.6615, 0.1635, 0.6128], ["N", 0.8268, 0.4987, 0.6093], ["N", 0.0009, 0.8334, 0.61], ["N", 0.0012, 0.3349, 0.6089], ["Ga", 0.1662, 0.6665, 0.5667], ["Ga", 0.3343, 0.0001, 0.5686], ["Ga", 0.1678, 0.1677, 0.5672], ["Ga", 0.3338, 0.5007, 0.5668], ["Ga", 0.5002, 0.835, 0.5676], ["Ga", 0.499, 0.3332, 0.567], ["Ga", 0.6667, 0.6672, 0.5674], ["Ga", 0.8342, 0.0002, 0.5664], ["Ga", 0.6647, 0.1654, 0.5681], ["Ga", 0.8321, 0.4998, 0.5666], ["Ga", 0.0003, 0.833, 0.5669], ["Ga", 0.0006, 0.3336, 0.5663], ["N", 0.0, 0.5, 0.5528], ["N", 0.1667, 0.8333, 0.5528], ["N", 0.0, 0.0, 0.5528], ["N", 0.1667, 0.3333, 0.5528], ["N", 0.3333, 0.6667, 0.5528], ["N", 0.3333, 0.1667, 0.5528], ["N", 0.5, 0.5, 0.5528], ["N", 0.6667, 0.8333, 0.5528], ["N", 0.5, 0.0, 0.5528], ["N", 0.6667, 0.3333, 0.5528], ["N", 0.8333, 0.6667, 0.5528], ["N", 0.8333, 0.1667, 0.5528], ["Ga", 0.0, 0.5, 0.5092], ["Ga", 0.1667, 0.8333, 0.5092], ["Ga", 0.0, 0.0, 0.5092], ["Ga", 0.1667, 0.3333, 0.5092], ["Ga", 0.3333, 0.6667, 0.5092], ["Ga", 0.3333, 0.1667, 0.5092], ["Ga", 0.5, 0.5, 0.5092], ["Ga", 0.6667, 0.8333, 0.5092], ["Ga", 0.5, 0.0, 0.5092], ["Ga", 0.6667, 0.3333, 0.5092], ["Ga", 0.8333, 0.6667, 0.5092], ["Ga", 0.8333, 0.1667, 0.5092], ["N", 0.1667, 0.6667, 0.4949], ["N", 0.3333, 1.0, 0.4949], ["N", 0.1667, 0.1667, 0.4949], ["N", 0.3333, 0.5, 0.4949], ["N", 0.5, 0.8333, 0.4949], ["N", 0.5, 0.3333, 0.4949], ["N", 0.6667, 0.6667, 0.4949], ["N", 0.8333, 1.0, 0.4949], ["N", 0.6667, 0.1667, 0.4949], ["N", 0.8333, 0.5, 0.4949], ["N", 0.0, 0.8333, 0.4949], ["N", 1.0, 0.3333, 0.4949], ["Ga", 0.1667, 0.6667, 0.4513], ["Ga", 0.3333, 1.0, 0.4513], ["Ga", 0.1667, 0.1667, 0.4513], ["Ga", 0.3333, 0.5, 0.4513], ["Ga", 0.5, 0.8333, 0.4513], ["Ga", 0.5, 0.3333, 0.4513], ["Ga", 0.6667, 0.6667, 0.4513], ["Ga", 0.8333, 1.0, 0.4513], ["Ga", 0.6667, 0.1667, 0.4513], ["Ga", 0.8333, 0.5, 0.4513], ["Ga", 0.0, 0.8333, 0.4513], ["Ga", 1.0, 0.3333, 0.4513], ["N", 0.0, 0.5, 0.4371], ["N", 0.1667, 0.8333, 0.4371], ["N", 0.0, 0.0, 0.4371], ["N", 0.1667, 0.3333, 0.4371], ["N", 0.3333, 0.6667, 0.4371], ["N", 0.3333, 0.1667, 0.4371], ["N", 0.5, 0.5, 0.4371], ["N", 0.6667, 0.8333, 0.4371], ["N", 0.5, 0.0, 0.4371], ["N", 0.6667, 0.3333, 0.4371], ["N", 0.8333, 0.6667, 0.4371], ["N", 0.8333, 0.1667, 0.4371], ["Ga", 0.0, 0.5, 0.3935], ["Ga", 0.1667, 0.8333, 0.3935], ["Ga", 0.0, 0.0, 0.3935], ["Ga", 0.1667, 0.3333, 0.3935], ["Ga", 0.3333, 0.6667, 0.3935], ["Ga", 0.3333, 0.1667, 0.3935], ["Ga", 0.5, 0.5, 0.3935], ["Ga", 0.6667, 0.8333, 0.3935], ["Ga", 0.5, 0.0, 0.3935], ["Ga", 0.6667, 0.3333, 0.3935], ["Ga", 0.8333, 0.6667, 0.3935], ["Ga", 0.8333, 0.1667, 0.3935], ["N", 0.1667, 0.6667, 0.3792], ["N", 0.3333, 1.0, 0.3792], ["N", 0.1667, 0.1667, 0.3792], ["N", 0.3333, 0.5, 0.3792], ["N", 0.5, 0.8333, 0.3792], ["N", 0.5, 0.3333, 0.3792], ["N", 0.6667, 0.6667, 0.3792], ["N", 0.8333, 1.0, 0.3792], ["N", 0.6667, 0.1667, 0.3792], ["N", 0.8333, 0.5, 0.3792], ["N", 0.0, 0.8333, 0.3792], ["N", 1.0, 0.3333, 0.3792], ["H", 0.3333, 1.0, 0.3565], ["H", 0.1667, 0.1667, 0.3565], ["H", 0.3333, 0.5, 0.3565], ["H", 0.5, 0.8333, 0.3565], ["H", 0.6667, 0.6667, 0.3565], ["H", 0.6667, 0.1667, 0.3565], ["H", 0.8333, 0.5, 0.3565], ["H", 0.0, 0.8333, 0.3565], ["H", 1.0, 0.3333, 0.3565], ["Ga", 0.0024, 0.4995, 0.0022], ["Ga", 0.1662, 0.8291, 0.0008], ["Ga", 0.9982, 0.9952, 0.9988], ["Ga", 0.1665, 0.3316, 0.0011], ["Ga", 0.3353, 0.6674, 0.9999], ["Ga", 0.3335, 0.1608, 0.9986], ["Ga", 0.4973, 0.4965, 0.9996], ["Ga", 0.6696, 0.8368, 0.9991], ["Ga", 0.5058, 0.0022, 0.9994], ["Ga", 0.665, 0.332, 0.0001], ["Ga", 0.8313, 0.666, 0.0002], ["Ga", 0.8368, 0.1695, 0.0039], ["N", 0.1689, 0.6667, 0.0153], ["N", 0.3356, 0.997, 0.0134], ["N", 0.1669, 0.1623, 0.013], ["N", 0.3333, 0.4995, 0.014], ["N", 0.5033, 0.8351, 0.0136], ["N", 0.4959, 0.3292, 0.0143], ["N", 0.6631, 0.6662, 0.0137], ["N", 0.8363, 0.9998, 0.0149], ["N", 0.6679, 0.1686, 0.0152], ["N", 0.8332, 0.4998, 0.0138], ["N", 0.9998, 0.8302, 0.0144], ["N", 0.0045, 0.3349, 0.0164], ["Ga", 0.1674, 0.6671, 0.0582], ["Ga", 0.334, 0.9999, 0.0574], ["Ga", 0.1667, 0.1656, 0.0572], ["Ga", 0.3336, 0.5002, 0.0576], ["Ga", 0.5008, 0.8339, 0.0573], ["Ga", 0.499, 0.3326, 0.0576], ["Ga", 0.6658, 0.6667, 0.0574], ["Ga", 0.8339, 0.9993, 0.058], ["Ga", 0.6662, 0.1671, 0.0582], ["Ga", 0.833, 0.5001, 0.0576], ["Ga", 0.9999, 0.8329, 0.0577], ["Ga", 0.0012, 0.3339, 0.059], ["N", 0.0, 0.5, 0.0721], ["N", 0.1667, 0.8333, 0.0721], ["N", 0.0, 0.0, 0.0721], ["N", 0.1667, 0.3333, 0.0721], ["N", 0.3333, 0.6667, 0.0721], ["N", 0.3333, 0.1667, 0.0721], ["N", 0.5, 0.5, 0.0721], ["N", 0.6667, 0.8333, 0.0721], ["N", 0.5, 0.0, 0.0721], ["N", 0.6667, 0.3333, 0.0721], ["N", 0.8333, 0.6667, 0.0721], ["N", 0.8333, 0.1667, 0.0721], ["Ga", 0.0, 0.5, 0.1157], ["Ga", 0.1667, 0.8333, 0.1157], ["Ga", 0.0, 0.0, 0.1157], ["Ga", 0.1667, 0.3333, 0.1157], ["Ga", 0.3333, 0.6667, 0.1157], ["Ga", 0.3333, 0.1667, 0.1157], ["Ga", 0.5, 0.5, 0.1157], ["Ga", 0.6667, 0.8333, 0.1157], ["Ga", 0.5, 0.0, 0.1157], ["Ga", 0.6667, 0.3333, 0.1157], ["Ga", 0.8333, 0.6667, 0.1157], ["Ga", 0.8333, 0.1667, 0.1157], ["N", 0.1667, 0.6667, 0.1299], ["N", 0.3333, 1.0, 0.1299], ["N", 0.1667, 0.1667, 0.1299], ["N", 0.3333, 0.5, 0.1299], ["N", 0.5, 0.8333, 0.1299], ["N", 0.5, 0.3333, 0.1299], ["N", 0.6667, 0.6667, 0.1299], ["N", 0.8333, 1.0, 0.1299], ["N", 0.6667, 0.1667, 0.1299], ["N", 0.8333, 0.5, 0.1299], ["N", 0.0, 0.8333, 0.1299], ["N", 1.0, 0.3333, 0.1299], ["Ga", 0.1667, 0.6667, 0.1735], ["Ga", 0.3333, 1.0, 0.1735], ["Ga", 0.1667, 0.1667, 0.1735], ["Ga", 0.3333, 0.5, 0.1735], ["Ga", 0.5, 0.8333, 0.1735], ["Ga", 0.5, 0.3333, 0.1735], ["Ga", 0.6667, 0.6667, 0.1735], ["Ga", 0.8333, 1.0, 0.1735], ["Ga", 0.6667, 0.1667, 0.1735], ["Ga", 0.8333, 0.5, 0.1735], ["Ga", 0.0, 0.8333, 0.1735], ["Ga", 1.0, 0.3333, 0.1735], ["N", 0.0, 0.5, 0.1878], ["N", 0.1667, 0.8333, 0.1878], ["N", 0.0, 0.0, 0.1878], ["N", 0.1667, 0.3333, 0.1878], ["N", 0.3333, 0.6667, 0.1878], ["N", 0.3333, 0.1667, 0.1878], ["N", 0.5, 0.5, 0.1878], ["N", 0.6667, 0.8333, 0.1878], ["N", 0.5, 0.0, 0.1878], ["N", 0.6667, 0.3333, 0.1878], ["N", 0.8333, 0.6667, 0.1878], ["N", 0.8333, 0.1667, 0.1878], ["Ga", 0.0, 0.5, 0.2314], ["Ga", 0.1667, 0.8333, 0.2314], ["Ga", 0.0, 0.0, 0.2314], ["Ga", 0.1667, 0.3333, 0.2314], ["Ga", 0.3333, 0.6667, 0.2314], ["Ga", 0.3333, 0.1667, 0.2314], ["Ga", 0.5, 0.5, 0.2314], ["Ga", 0.6667, 0.8333, 0.2314], ["Ga", 0.5, 0.0, 0.2314], ["Ga", 0.6667, 0.3333, 0.2314], ["Ga", 0.8333, 0.6667, 0.2314], ["Ga", 0.8333, 0.1667, 0.2314], ["N", 0.1667, 0.6667, 0.2456], ["N", 0.3333, 1.0, 0.2456], ["N", 0.1667, 0.1667, 0.2456], ["N", 0.3333, 0.5, 0.2456], ["N", 0.5, 0.8333, 0.2456], ["N", 0.5, 0.3333, 0.2456], ["N", 0.6667, 0.6667, 0.2456], ["N", 0.8333, 1.0, 0.2456], ["N", 0.6667, 0.1667, 0.2456], ["N", 0.8333, 0.5, 0.2456], ["N", 0.0, 0.8333, 0.2456], ["N", 1.0, 0.3333, 0.2456], ["H", 0.3333, 1.0, 0.2683], ["H", 0.1667, 0.1667, 0.2683], ["H", 0.3333, 0.5, 0.2683], ["H", 0.5, 0.8333, 0.2683], ["H", 0.6667, 0.6667, 0.2683], ["H", 0.6667, 0.1667, 0.2683], ["H", 0.8333, 0.5, 0.2683], ["H", 0.0, 0.8333, 0.2683], ["H", 1.0, 0.3333, 0.2683], ["O", 0.3639, 0.0997, 0.7252], ["O", 0.5724, 0.4019, 0.825], ["O", 0.7353, 0.8971, 0.7678], ["O", 0.5381, 0.9652, 0.7294], ["O", 0.831, 0.5093, 0.9069], ["O", 0.5231, 0.1408, 0.7811], ["Al", 0.7817, 0.7825, 0.7851], ["O", 0.075, 0.4644, 0.9109], ["O", 0.1027, 0.7533, 0.9014], ["O", 0.8598, 0.1954, 0.9637], ["Al", 0.924, 0.6804, 0.8936], ["O", 0.1176, 0.2866, 0.8564], ["Zr", 0.0901, 0.967, 0.8147], ["O", 0.7767, 0.9825, 0.7129], ["O", 0.1575, 0.1308, 0.9105], ["Zr", 0.4561, 0.6934, 0.8228], ["Al", 0.8719, 0.0268, 0.6785], ["O", 0.3312, 0.6777, 0.6647], ["Al", 0.0125, 0.3361, 0.9442], ["Zr", 0.0039, 0.118, 0.8839], ["Zr", 0.1387, 0.9465, 0.9296], ["O", 0.7414, 0.402, 0.7684], ["O", 0.2477, 0.142, 0.8299], ["O", 0.93, 0.3732, 0.8012], ["O", 0.3276, 0.3305, 0.7107], ["O", 0.3393, 0.1817, 0.6682], ["O", 0.1786, 0.3789, 0.6645], ["O", 0.5225, 0.727, 0.7082], ["O", 0.6203, 0.4387, 0.7142], ["Zr", 0.0506, 0.6021, 0.819], ["O", 0.3208, 0.9973, 0.9038], ["O", 0.0268, 0.4918, 0.9619], ["O", 0.8682, 0.1754, 0.6627], ["O", 0.4907, 0.3194, 0.9119], ["O", 0.8088, 0.1713, 0.7597], ["O", 0.5696, 0.0097, 0.9], ["Zr", 0.3134, 0.3172, 0.9323], ["O", 0.1156, 0.8047, 0.8378], ["Al", 0.8127, 0.8177, 0.939], ["Zr", 0.0046, 0.3416, 0.6904], ["O", 0.3206, 0.1326, 0.9562], ["O", 0.1556, 0.799, 0.6651], ["O", 0.3299, 0.6774, 0.9596], ["Al", 0.2076, 0.7052, 0.6864], ["O", 0.4771, 0.4868, 0.6657], ["Zr", 0.9368, 0.4251, 0.7543], ["O", 0.4352, 0.9674, 0.8436], ["O", 0.7961, 0.6641, 0.9596], ["O", 0.3928, 0.5175, 0.8482], ["Zr", 0.2481, 0.3483, 0.7565], ["Zr", 0.6954, 0.3064, 0.8097], ["O", 0.972, 0.0677, 0.7977], ["Al", 0.3668, 0.1256, 0.765], ["Zr", 0.2174, 0.5025, 0.8728], ["Zr", 0.5216, 0.6953, 0.7533], ["O", 0.9513, 0.955, 0.8543], ["O", 0.6804, 0.6803, 0.9111], ["Al", 0.7183, 0.569, 0.8319], ["O", 0.2636, 0.6634, 0.8355], ["Al", 0.718, 0.5184, 0.7458], ["O", 0.8574, 0.1542, 0.8586], ["O", 0.6984, 0.7118, 0.8201], ["Zr", 0.9219, 0.084, 0.7467], ["Zr", 0.8068, 0.4941, 0.6869], ["O", 0.7155, 0.2384, 0.9182], ["Zr", 0.3576, 0.348, 0.8204], ["Zr", 0.654, 0.4928, 0.9328], ["Zr", 0.7533, 0.8051, 0.8723], ["Zr", 0.6154, 0.0227, 0.7719], ["Zr", 0.2785, 0.846, 0.8698], ["O", 0.7058, 0.118, 0.8127], ["O", 0.4355, 0.5547, 0.7906], ["O", 0.4843, 0.8117, 0.7848], ["O", 0.6998, 0.8955, 0.6632], ["O", 0.8425, 0.5315, 0.8189], ["O", 0.8533, 0.3561, 0.7138], ["O", 0.8286, 0.6509, 0.6646], ["O", 0.6778, 0.641, 0.76], ["O", 0.0555, 0.3316, 0.7448], ["O", 0.8966, 0.6048, 0.7311], ["Al", 0.6042, 0.9049, 0.6954], ["O", 0.5439, 0.0337, 0.9587], ["O", 0.0762, 0.6218, 0.7743], ["O", 0.2975, 0.4334, 0.9036], ["O", 0.6065, 0.8431, 0.8525], ["O", 0.6397, 0.3391, 0.96], ["O", 0.9509, 0.8108, 0.7836], ["O", 0.1804, 0.3413, 0.8006], ["O", 0.0149, 0.1603, 0.7036], ["O", 0.1484, 0.5422, 0.7043], ["O", 0.2167, 0.9668, 0.7781], ["O", 0.7034, 0.2724, 0.8563], ["Zr", 0.0847, 0.8018, 0.7472], ["O", 0.8117, 0.6584, 0.8638], ["Zr", 0.5035, 0.1457, 0.9271], ["O", 0.1371, 0.1423, 0.7472], ["Zr", 0.1807, 0.6557, 0.9346], ["O", 0.6303, 0.3428, 0.6651], ["O", 0.9309, 0.2164, 0.9127], ["O", 0.7049, 0.8767, 0.9582], ["O", 0.0514, 0.9149, 0.72], ["O", 0.0199, 0.4756, 0.8559], ["Zr", 0.1729, 0.1072, 0.7007], ["Al", 0.406, 0.9783, 0.7093], ["Al", 0.4813, 0.3453, 0.6864], ["O", 0.802, 0.9575, 0.9037], ["O", 0.2515, 0.8162, 0.7191], ["O", 0.9854, 0.953, 0.9584], ["O", 0.3411, 0.5396, 0.7375], ["O", 0.3784, 0.2847, 0.7773], ["O", 0.1588, 0.8128, 0.959], ["Zr", 0.3484, 0.5324, 0.6914], ["O", 0.4787, 0.4686, 0.9584], ["O", 0.0138, 0.0096, 0.6641], ["Zr", 0.8625, 0.3498, 0.8881], ["O", 0.3001, 0.7005, 0.8936], ["Zr", 0.7236, 0.0511, 0.9328], ["Zr", 0.631, 0.0461, 0.8568], ["Zr", 0.9752, 0.2287, 0.8189], ["O", 0.1564, 0.3219, 0.9593], ["O", 0.4936, 0.9729, 0.6748], ["O", 0.9389, 0.8343, 0.9096], ["O", 0.9504, 0.4636, 0.6621]]}, "definitions": "The barrier for holes is the channel's valence edge less the insulator's, and that for electrons is the insulator's conduction edge less the channel's. By our own rule, the glass's valence edge passes over one filled level for every 20 anions, which in oxides usually puts it 0.2 to 0.7 eV under the highest, and with nitrogen can put it further. Its conduction edge passes over up to as many empty levels that are spread over fewer than ten atoms.", "notes_on_the_results": {"known_limit": "Against 12 measured cases on GaN and SiC, ten of this method's conduction edges were within about 0.8 eV, as often high as low. MgO's was about 3 eV too low, and that of an oxide of Al and Ti 1.5 eV too high. So a change in the barrier for electrons between insulators was no better than predicting none. "}, "run_times": ["r²SCAN and HSE06 on the channel's crystal (4 atoms): 11 s on 16 vCPUs (Intel Xeon).", "melt, quench and vibrations of the glass with PET-MAD, 6 runs (114 atoms): 1,701 to 1,749 s each on 4 vCPUs (AMD EPYC).", "r²SCAN relaxation of the glass in the DFT code, 6 runs (114 atoms): 88 to 669 s each on 16 vCPUs (AMD EPYC).", "levels of the glass in the DFT code, once with HSE06 and twice with dielectric-dependent PBE0, 6 runs (114 atoms): 209 to 320 s each on 16 vCPUs (AMD EPYC).", "melt and quench of the insulator on the channel with PET-MAD, 10 runs (291 atoms): 603 to 2,010 s each on 16 vCPUs (AMD EPYC, Intel Xeon).", "r²SCAN relaxation of the stack in the DFT code, 10 runs (381 atoms): 273 to 712 s each on 16 vCPUs (AMD EPYC)."]}